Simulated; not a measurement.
{"formula": "LiI", "space_group": "P6_3mc", "property": "electric field gradients and quadrupole couplings", "method": {"name": "r²SCAN+rVV10", "program": "dft", "known_error": "In our tests on 74 crystals, 83 quadrupole couplings of various elements lay typically 10% from the measured ones, and within 25% four times in five, though small ones can be far off."}, "notes": ["The gradients are for atoms at rest. Vzz is the tensor's principal value of largest size. A coupling is the size of eQVzz/h, for the isotope's tabulated quadrupole moment Q (Stone, IAEA, INDC(NDS)-0833, 2021).", "Spin–orbit coupling is left out, which can move the gradients at and beside I. In our tests it moved some heavy elements' by next to nothing, and Bi's in Bi₂Se₃ by over half.", "The remaining notes are on the crystal's structure and ground state.", "The gap of a halide in r²SCAN+rVV10 is typically 25 to 35% too narrow, by our tests.", "With spin–orbit coupling a gap in r²SCAN+rVV10 is usually too narrow, so it needn't be nearer the real one than the gap without."], "values": {"sites": {"Li": {"Vzz_1e21_V_per_m2": 0.0}, "I": {"Vzz_1e21_V_per_m2": 0.054, "asymmetry": 0.0, "Vzz_axis": "along c (towards a neighbouring Li)", "isotope": "127I", "quadrupole_coupling_size_MHz": 0.898, "highest_NQR_line_MHz": 0.269}}}, "structure": {"cell": {"a": 4.503, "c": 7.311}, "sites": [["Li", "2b", "1/3", "2/3", 0], ["I", "2b", "1/3", "2/3", 0.377]], "relaxed_in": "r²SCAN+rVV10", "starting_structure": "a calculated one from the Materials Project"}, "ground_state": {"method": "r²SCAN+rVV10", "program": "dft", "energy_above_hull_meV_per_atom": 0, "magnetic_order": "none"}, "notes_on_the_results": {"notes": ["By Löwdin's projections, I's p orbital along the axis of Vzz holds 1.90 electrons, and the two across it 1.90 each on average. These counts move charge from anions to cations, so they compare only between sites with like neighbours, and to about 0.03 electron. In our tests an imbalance of under 0.2 electron followed the gradient poorly.", "At Li, Vzz is under 0.005 in size, and is counted as zero."]}, "run_times": {"this_property": ["r²SCAN+rVV10 single point with electric field gradients (4 atoms, 320 k-points): 7 s on 4 vCPUs (AMD EPYC).", "r²SCAN+rVV10 single point (4 atoms, 320 k-points): 7 s on 4 vCPUs (AMD EPYC).", "Together these used 56 vCPU-seconds."]}}